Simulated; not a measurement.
{"formula": "Y3Ag4AsS8", "space_group": "R-3m", "property": "lattice thermal conductivity", "of": {"temperature_K": 300}, "method": {"name": "harmonic phonons by finite displacements in r²SCAN", "program": "Our DFT code for the forces and phonopy 4.13 for the interpolation, with our own scripts for the force constants and sums", "known_error": "In our tests of r²SCAN, 11 of 136 crystals with a measured structure had an imaginary mode, and in 7 crystals whose lowest mode was at 20i to 73i cm⁻¹, VASP's lay within 9 cm⁻¹ of it."}, "notes": ["Wavevectors q are in the reciprocal axes of the conventional cell.", "The remaining notes are on the crystal's structure and ground state.", "r²SCAN puts Cu's and Ag's filled d levels too high, so such a compound's gap is typically 0.6 to 1.1 eV too narrow, and can close."], "caution": "Some of these results are doubtful; see the notes after them.", "structure": {"cell": {"a": 7.889, "c": 18.601}, "sites": [["Ag", "3a", 0, 0, 0], ["Ag", "9e", 0.5, 0, 0], ["Y", "9d", 0.5, 0, 0.5], ["As", "3b", 0, 0, 0.5], ["S", "6c", 0, 0, 0.2464], ["S", "18h", 0.1607, 0.8393, 0.5789]], "relaxed_in": "r²SCAN", "starting_structure": "a calculated one from the Alexandria database"}, "values": {"conductivity_W_per_m_K": null}, "ground_state": {"method": "r²SCAN", "program": "our DFT code", "energy_above_hull_meV_per_atom": 72, "magnetic_order": "none"}, "notes_on_the_results": {"notes": ["No conductivity was calculated, since the Boltzmann equation needs every phonon to be real.", "There are imaginary modes at 4 of the 4 wavevectors that were calculated. The lowest calculated mode is 156i cm⁻¹ at q = (1/2, 0, 1/2). It has 85% of its kinetic energy on S and 11% on As. S moves furthest. So the crystal would distort at 0 K, unless zero-point motion prevents it. Heat can make such a structure stable, which harmonic phonons can't show."]}, "run_times": {"this_property": ["Our DFT code, r²SCAN single point (16 atoms, 6×6×6 k-mesh): 48 s on 4 vCPUs (Intel Xeon).", "Our DFT code, r²SCAN single point, 54 runs: from 30 s (16 atoms, 6×6×6 k-mesh) to 2.5 min (32 atoms, 108 k-points) on 16 vCPUs, summing to 60 min.", "Our DFT code, r²SCAN DFPT permittivity and Born charges with their ground state (16 atoms, 4×4×4 k-mesh, 6×6×6 k-mesh for the density and further k-points of its own for the field's response): 77 s on 16 vCPUs (AMD EPYC).", "phonopy, phonon spectrum and thermal properties from given force constants (16 atoms): 3 s on 4 vCPUs (AMD EPYC).", "phonopy, phonon density of states from given force constants (16 atoms): 2 s on 4 vCPUs (AMD EPYC).", "Together these used 16 vCPU-hours."]}}